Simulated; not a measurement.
{"formula": "C11H11N5O7", "space_group": "Cc", "property": "Bader charges", "method": {"name": "r²SCAN+rVV10, with Bader's analysis of the density", "program": "our DFT code", "known_error": "In our tests on over 100 crystals, our DFT code's and VASP's mean charges of an element differed by 0.01 e in the median, and by about 0.3 e at most, in perchlorates, where our DFT code's match a calculation with all the electrons."}, "notes": ["Sites are numbered by element in the order of the structure's list, and are given only where an element's atoms differ by 0.05 e or more.", "A Bader charge is not an oxidation state: in a salt it's usually smaller, and in an alloy it also counts how the atoms share the space.", "Our own script averages the atoms' charges, and gives any maximum of the density on a bond between two like atoms of a non-metal or metalloid to those atoms.", "The remaining notes are on the crystal's structure and ground state.", "In a crystal of molecules, the gap in r²SCAN+rVV10 was typically 35 to 45% narrower than by G₀W₀ in our tests."], "structure": {"cell": {"a": 5.915, "b": 14.934, "c": 14.476, "beta": 88.33}, "sites": [["C", "4a", 0, 0.0038, 0], ["C", "4a", 0.0264, 0.1651, 0.0171], ["C", "4a", 0.074, 0.0235, 0.2679], ["C", "4a", 0.0936, 0.1246, 0.759], ["C", "4a", 0.1133, 0.0795, 0.0299], ["C", "4a", 0.1703, 0.2183, 0.7663], ["C", "4a", 0.2019, 0.4, 0.4332], ["C", "4a", 0.2412, 0.3415, 0.179], ["C", "4a", 0.2998, 0.4866, 0.4545], ["C", "4a", 0.3312, 0.3261, 0.4698], ["C", "4a", 0.3883, 0.4944, 0.2233], ["H", "4a", 0.0314, 0.2617, 0.7894], ["H", "4a", 0.07, 0.0622, 0.5111], ["H", "4a", 0.1135, 0.2238, 0.0412], ["H", "4a", 0.1264, 0.0894, 0.2885], ["H", "4a", 0.1133, 0.3806, 0.1449], ["H", "4a", 0.1642, 0.3011, 0.2343], ["H", "4a", 0.2294, 0.2424, 0.6983], ["H", "4a", 0.2464, 0.4704, 0.6954], ["H", "4a", 0.3062, 0.2229, 0.8152], ["H", "4a", 0.3286, 0.2984, 0.129], ["H", "4a", 0.3424, 0.0537, 0.8275], ["O", "4a", 0.0212, 0.3873, 0.3934], ["O", "4a", 0.0314, 0.4357, 0.8732], ["O", "4a", 0.1711, 0.2152, 0.3834], ["O", "4a", 0.2467, 0.3611, 0.9633], ["O", "4a", 0.2499, 0.186, 0.5258], ["O", "4a", 0.3976, 0.0064, 0.5875], ["O", "4a", 0.4137, 0.1372, 0.1075], ["N", "4a", 0.1849, 0.4318, 0.9286], ["N", "4a", 0.1976, 0.0512, 0.7889], ["N", "4a", 0.2441, 0.2363, 0.4586], ["N", "4a", 0.3207, 0.0696, 0.0775], ["N", "4a", 0.4041, 0.4024, 0.2185]], "relaxed_in": "r²SCAN+rVV10", "starting_structure": "a measured one from the Crystallography Open Database"}, "values": {"mean_charges_e": {"C": 0.37, "H": 0.16, "O": -0.6, "N": -0.33}, "charges_of_unlike_sites_e": {"C1": 0.03, "C2": 0.05, "C3": 0.41, "C4": 1.08, "C5": 0.32, "C6": -0.01, "C7": 1.02, "C8": 0.3, "C9": 0.26, "C10": 0.25, "C11": 0.39, "H1": 0.09, "H2": 0.2, "H3": 0.15, "H4": 0.16, "H5": 0.1, "H6": 0.08, "H7": 0.08, "H8": 0.16, "H9": 0.11, "H10": 0.09, "H11": 0.57, "O1": -1.22, "O2": -0.5, "O3": -0.48, "O4": -0.5, "O5": -0.49, "O6": -0.51, "O7": -0.52, "N1": 0.35, "N2": -1.36, "N3": 0.37, "N4": 0.31, "N5": -1.33}, "mean_basin_volumes_Å3": {"C": 9.1, "H": 5.4, "O": 15.7, "N": 9.0}}, "ground_state": {"method": "r²SCAN+rVV10", "program": "our DFT code", "energy_above_hull_meV_per_atom": 474, "magnetic_order": "none"}, "notes_on_the_results": {"notes": ["The remaining notes are on the crystal's structure and ground state.", "Its volume ends 6% smaller than in the measured structure from which it began. The calculation leaves out thermal and zero-point expansion."]}, "run_times": {"this_property": ["Our DFT code, r²SCAN+rVV10 single point with Bader charges (68 atoms, 80 k-points): 74 s on 16 vCPUs (Intel Xeon)."]}}